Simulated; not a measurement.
{"formula": "Sr2TaN3", "space_group": "Cmc2_1", "property": "point defect", "of": {"defect": "Ta vacancy"}, "method": {"name": "r²SCAN supercell at one k-point, searched from several starting structures in PBEsol, corrected for its size, and set against HSE06's band edges", "program": "VASP 6.6.1, with our DFT code for the band edges and the permittivity, and pydefect 0.10.1 for the correction"}, "notes": ["Charges from +3 to −5 were calculated, in a supercell of 72 atoms whose images lie 11.2 Å apart. There, at one mean-value k-point, away from Γ, VASP relaxed 58 defect structures with PBEsol, and then, with r²SCAN, the best at each charge that the defect held. A relaxation stops, often at its first step in the second functional, once it is predicted to gain under 4 meV more in the first or 8 meV in the second, and that gain is counted. One that runs out of steps may have up to 50 meV left. The size correction (after Kumagai and Oba) uses a static permittivity of 9.3 to 12.9 by axis.", "The remaining notes are on the crystal's structure and ground state.", "The gap in r²SCAN is typically 20 to 30% too narrow, by our tests."], "caution": "Some of these results are doubtful; see the notes after them.", "structure": {"cell": {"a": 11.783, "b": 6.869, "c": 5.579}, "sites": [["Sr", "8b", 0.1612, 0.1703, 0], ["Ta", "4a", 0, 0.345, 0.4732], ["N", "4a", 0, 0.3933, 0.1271], ["N", "8b", 0.1366, 0.198, 0.5318]], "relaxed_in": "r²SCAN", "starting_structure": "a guess, made by putting other elements into another crystal's structure, and relaxing or resizing it with learned potentials"}, "values": {"stable_charges": null, "transition_levels": null, "formation_energy_with_fermi_level_at_valence_band_top_eV": null, "formation_energy_with_fermi_level_in_mid_gap_eV": null}, "ground_state": {"method": "r²SCAN", "program": "our DFT code", "energy_above_hull_meV_per_atom": 0, "magnetic_order": "none"}, "notes_on_the_results": {"notes": ["The band edges are HSE06's, by our DFT code, 3.3 eV apart. Aligned by the mean electrostatic potential, HSE06's valence-band top lies 0.49 eV below r²SCAN's, and its conduction-band bottom 0.10 eV above r²SCAN's, whose gap is 2.69 eV with the supercell's settings. These values leave out spin–orbit coupling, which hardly changes the ground state's gap. Unless it is said below, a deep level stays put while those edges move, so its depth changes by that edge's shift.", "The defect's levels aren't settled, since at a charge of +3, +1, 0, −1, −2 and −3 the whole cell rearranged. Started from the same rearrangement, the perfect supercell gains nothing that matters in PBEsol, so the rearrangement is the defect's own, and reaches too far for this cell.", "The study goes on without counting those runs of the defect, so none of the numbers below is settled. That leaves no calculated state at a charge of +3, −1, −2 and −3, though one there may be stable. It may lie far lower, so any formation energy below may be far too high, and any charge beyond those that were calculated is a guess. As the Fermi level rises through the gap, the defect's charge goes from +1 to 0, then −4, then −5. (+1/0) lies 2.19 eV above the valence-band top and 1.09 eV below the conduction-band bottom: its electron traps itself on and around one N (one with 2 Sr neighbours). That comes from the closed shell's own orbital, counted from the band edge, which avoids the self-interaction that spreads such a carrier. This level moves with that edge, so HSE06's shift is no part of its depth. In our tests an electron that spreads this far over its neighbours came out up to 1 eV deeper than in HSE06, where that charge often wasn't stable. (0/−4) isn't settled: at a charge of −1, a state that holds its hole may be missing. (−4/−5) lies 3.27 eV above the valence-band top and 0.02 eV below the conduction-band bottom.", "At a charge of −5, one N atom nearby moves 1.1 Å away from the site, and then has 2 Ta at 1.90 to 2.33 Å and 2 Sr at 2.43 Å, while 2 other N atoms move 0.6 Å away from the site. At a charge of −4, with one unpaired electron and 87% of the atoms' spin on two N, one N atom nearby moves 1.1 Å away from the site, and then has 2 Ta at 1.91 to 2.29 Å and 2 Sr at 2.41 Å. At a charge of +1, one N atom nearby moves 2.7 Å, into the empty site, and then has 3 N at 1.34 to 1.42 Å. At a charge of 0 the defect has the trapped electron. 33% of its orbital is on one N, with 29% in all on two more N and 8% on one Ta nearby. The first N's 2 bonds to Sr, of 3.02 Å, shorten by 0.05 Å.", "Formation energy, not settled: 6.71 eV with the Fermi level in mid-gap (5.06 eV at the valence-band top and 3.59 eV at the conduction-band bottom), under the conditions of growth that favour the defect most, with a chemical potential, counted from the element at 0 K, of −3.54 eV for Ta, in equilibrium with N₂ gas at 1000 K and 1 bar and solid Sr₅TaN₅ (structure by analogy). Under the conditions that favour it least, it costs 3.30 eV more.", "At a charge of 0 the defect can capture a hole from the valence-band top, which frees 2.19 eV. Its luminescence isn't settled, since its levels aren't, so these numbers are only for information. The atoms then move, by 2.1 amu^½ Å in mass-weighted distance, and give 0.52 eV to phonons, so the emission peaks at 1.67 eV. Of that relaxation, 0.19 eV is the correction for the cell's size, mostly for the ions' polarisation beyond it. The motion and its forces are only those within the cell. By the forces that set off that motion, the phonons' mean energy is 90 meV, and so the Huang–Rhys factor is 5.8. That makes the band 0.51 eV wide at half its height in the cold, and 0.53 eV at 300 K. The two states' parabolas cross 1.3 eV up, which is the classical barrier to capture without light. Any error in HSE06's gap passes into these energies.", "At a charge of +3, +2, +1, 0, −1, −2 and −3 at least one starting structure didn't settle, or rearranged the whole cell, and is left out. At a charge of −3 or above, the vacancy's holes can bond the anions around it in many ways. So further starting structures brought those anions together, or moved one towards the empty site. The most promising new structures, if any, were also relaxed in r²SCAN, and count where it finds them clearly lower. A still lower one isn't ruled out. That near the conduction-band bottom, and at so high a charge, (−4/−5) may not lie in the gap at all, given the error of the correction for the cell's size. At a charge of −5 the correction for the cell's size is 4.6 eV. It takes the charge as a point, and hasn't been tested here at so high a charge, so what rests on that state is less sure than usual.", "These further numbers aren't settled. States at a charge of +3, +1, 0, −1, −2 and −3 aren't counted, since the whole cell rearranged. If they are counted, then by r²SCAN's own states, at +3, +1, 0, −1, −2, −3, −4 and −5, without the trapped one, (+3/+1) lies 0.76 eV above the valence-band top, (+1/0) lies 1.16 eV below the conduction-band bottom, (0/−1) lies 1.04 eV below the conduction-band bottom, the metastable (−3/−4) lies 0.43 eV below the conduction-band bottom, the metastable (−2/−3) lies 0.17 eV below the conduction-band bottom, (−1/−4) lies 0.15 eV below the conduction-band bottom, (−1/−2) lies 0.15 eV inside the conduction band, the uncounted state at a charge of −2 misses being stable by 0.30 eV and the uncounted state at a charge of −3 misses being stable by 0.28 eV. The formation energy in mid-gap is then 4.63 eV, under the conditions of growth that favour the defect most.", "At a charge of +1 it has in effect become N on Ta's site beside a vacancy of N. No barrier to that change was calculated, so a plain vacancy may persist, with other levels. Only the nearest neighbours are listed, so longer bonds may be left out."], "on_the_method": {"known_error": "This sort of defect wasn't checked systematically, but donors' levels deeper than 0.1 eV were 0.4 eV from measured ones on average, and anion vacancies' 0.6 eV; formation energies were 0.5 eV off for Schottky and Frenkel pairs, nearly all in halides, and a like calculation of neutral oxygen vacancies was 0.8 eV off."}}, "run_times": {"this_property": ["Our DFT code, r²SCAN single point (12 atoms, 48 k-points): 14 s on 4 vCPUs (Intel Xeon).", "Our DFT code, HSE06 single point (12 atoms, 48 k-points): 53 s on 16 vCPUs (Intel Xeon).", "Our DFT code, r²SCAN single point with band energies (12 atoms, 90 k-points, bands at 4 k-points): 20 s on 4 vCPUs (Intel Xeon).", "Our DFT code, r²SCAN DFPT Γ-point phonons, permittivity and Born charges with their ground state (12 atoms, 72 k-points, further k-points of its own for the field's response): 28 s on 16 vCPUs (AMD EPYC).", "pydefect, finite-size charge corrections, 75 runs: 1 to 4 s each on 4 vCPUs, summing to 2.9 min.", "Its runs, timed or not, include those on the perfect crystal, and any on an element, but not those behind its hull of competing phases."]}}